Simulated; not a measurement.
{"formula": "Li2CdGeS4", "space_group": "Pmn2_1", "property": "relaxed structure and ground state", "method": {"name": "PBE0", "program": "dft", "in_general": "The crystal is relaxed with density functional theory in a plane-wave PAW code, using PBE0, a hybrid functional with a quarter of exact exchange, with spin. DFT starts from a learned potential's guess (PET-MAD or PET-OMat) where that lies near the starting structure, and from the starting structure too where the guess goes far. A few collinear magnetic orders are tried wherever a moment survives, and the relaxation keeps the starting symmetry unless such an order lowers it. All this is at 0 K, for perfectly ordered crystals, without zero-point energy, spin–orbit coupling, a Hubbard U or long-range dispersion forces. Here r²SCAN relaxes each crystal first and searches its magnetic orders. PBE0 then relaxes it again on a coarser k-mesh, and its energy is corrected to the usual mesh by the change that r²SCAN shows between the two. In HSE06, where we tested it, that leaves an error of about 2 meV per atom in an insulator, and up to 20 in a metal. Where both functionals give a crystal no moments and a gap of over 0.15 eV, and r²SCAN shows that the coarser mesh displaces its structure, that is corrected in the same way."}, "values": {"volume_Å3_per_atom": 21.32, "density_g_per_cm3": 3.18, "formation_energy_eV_per_atom": -0.979, "band_gap_eV": 4.16, "least_direct_gap_eV": 4.16, "magnetic_order": "none"}, "structure": {"cell": {"a": 7.771, "b": 6.859, "c": 6.401}, "sites": [["Li", "4b", 0.2462, 0.1706, 0], ["Cd", "2a", 0, 0.352, 0.4988], ["Ge", "2a", 0, 0.6739, 1.0011], ["S", "2a", 0, 0.3657, 0.898], ["S", "2a", 0, 0.6925, 0.3471], ["S", "4b", 0.229, 0.8315, 0.8802]], "relaxed_in": "PBE0", "starting_structure": "a measured one from the Crystallography Open Database", "before_relaxation": {"space_group": "Pmn2_1", "cell": {"a": 7.737, "b": 6.85, "c": 6.369}, "sites": [["Li", "4b", 0.2454, 0.1689, 0], ["Cd", "2a", 0, 0.3525, 0.4947], ["Ge", "2a", 0, 0.6739, 0.9981], ["S", "2a", 0, 0.3659, 0.8947], ["S", "2a", 0, 0.6928, 0.3441], ["S", "4b", 0.2293, 0.8313, 0.8768]]}}, "measured": ["Measured at an unlisted temperature: a = 7.737 Å, b = 6.850 Å and c = 6.369 Å (Lekse et al., Inorganic Chemistry, 2009; COD 4302973). The relaxed volume is 1.1% larger. In the measured cell, the relaxed fractional coordinates put every atom within 0.03 Å of its measured place."], "notes_on_the_results": {"notes": ["Relaxed Li₂CdGeS₄: space group Pmn2_1, 16 atoms in the primitive cell, 21.32 Å³ per atom, 3.18 g/cm³", "Neighbours: Li has 4 S at 2.39 to 2.45 Å [LiS₄ tetrahedron, angles 107 to 113°]. Cd has 4 S (1 at 2.53, 1 at 2.56 and 2 at 2.57 Å) [CdS₄ tetrahedron]. Ge has 4 S (1 at 2.21 and 3 at 2.22 Å) [GeS₄ tetrahedron]. S1 has 1 Ge at 2.21 Å, 2 Li at 2.42 Å and 1 Cd at 2.56 Å. S2 has 1 Ge at 2.22 Å, 2 Li at 2.39 Å and 1 Cd at 2.53 Å. S3 has 1 Ge at 2.22 Å, 2 Li at 2.44 and 2.45 Å and 1 Cd at 2.57 Å. The shortest Li–Cd distance is 3.82 Å, Li–Li 3.83 Å, Cd–Ge 3.88 Å and Li–Ge 3.90 Å.", "Formation energy: −0.979 eV per atom, from bcc Li (space group Im-3m), hcp Cd (space group P6_3/mmc), Ge (space group Fd-3m) and orthorhombic S₈ (space group Fddd).", "Magnetism: no moments.", "r²SCAN had relaxed the crystal to 21.33 Å³ per atom.", "Band gap (PBE0): 4.16 eV, direct, at Γ. On this structure r²SCAN's gap is 2.85 eV, and direct."]}, "run_times": {"this_calculation": ["r²SCAN single point, 4 runs (16 atoms): from 16 s (3×3×3 k-mesh) to 45 s (120 k-points) on 4 vCPUs (Intel Xeon), summing to 2.4 min.", "r²SCAN relaxation (16 atoms, 36 k-points, 4 steps): 32 s on 4 vCPUs (Intel Xeon).", "PBE0 relaxation (16 atoms, 3×3×3 k-mesh, 4 steps): 34 s on 16 vCPUs (AMD EPYC).", "r²SCAN single point with band energies (16 atoms, 36 k-points, bands at 55 k-points): 8 s on 16 vCPUs (AMD EPYC).", "r²SCAN single point with band energies (16 atoms, 36 k-points, bands at 4 k-points): 18 s on 4 vCPUs (Intel Xeon).", "PBE0 single point with band energies (16 atoms, 36 k-points, bands at 3 k-points): 27 s on 16 vCPUs (AMD EPYC).", "Together these used 31 vCPU-minutes."]}}